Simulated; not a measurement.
{"formula": "Ba2GaHP4O14", "space_group": "P-1", "property": "Seebeck coefficient against doping and temperature", "of": {"carriers": "electrons"}, "method": {"name": "Boltzmann equation at a constant relaxation time, on HSE06's bands with spin–orbit coupling, as our own script fitted them to its levels and r²SCAN's", "program": "The DFT code and BoltzTraP2 26.3.1", "known_error": "In our only tests with gaps over 1 eV in r²SCAN, on three oxides and TiCoSb, whose gaps reach 2.2 eV, it fell short of all 14 measured coefficients, typically by a third."}, "notes": ["BoltzTraP2 interpolated the bands from 236 k-points that symmetry leaves distinct, and misses further points near the edges by about 1 meV.", "Each mass is that of one parabolic band with as many electrons and the same conductivity or Seebeck coefficient.", "The values without an axis are for grains of all orientations side by side. In so low a symmetry the axes are the conductivity's principal ones, which are found anew at each doping and temperature.", "While one sign of carrier conducts, the coefficient depends on how the relaxation time changes with energy, and not on its length. The second set of values has scattering in proportion to the density of states, which in doped crystals missed measurements by more, nearly always falling short, and sometimes had the wrong sign.", "The highest power factor is sought among the dopings of 10¹⁷ to 10²¹ per cm³ that give the coefficient the carriers' own sign, and leave the Fermi level within 0.5 eV of the gap.", "Doping only moves the Fermi level in the static crystal's bands, which is crude at 10²¹ per cm³. Phonon drag and polarons are left out, and whether the crystal can be so doped or so heated isn't calculated.", "The remaining notes are on the crystal's structure and ground state.", "The gap in r²SCAN is typically 20 to 30% too narrow, by our tests."], "caution": "Some of these results are doubtful; see the notes after them.", "values": {"net_doping_per_cm3": [1e+18, 1e+19, 1e+20, 1e+21], "seebeck_coefficient_microvolt_per_K": {"300 K": [-402, -212, -68, null], "600 K": [-492, -297, -123, null], "900 K": [-545, -348, -164, null]}, "seebeck_coefficient_with_scattering_by_density_of_states_microvolt_per_K": {"300 K": [-352, -168, -42, null], "600 K": [-442, -248, -83, null], "900 K": [-493, -296, -117, null]}, "seebeck_coefficient_by_axis_microvolt_per_K": {"best conducting": {"300 K": [-403, -212, -68, null], "600 K": [-493, -297, -124, null], "900 K": [-546, -349, -165, null]}, "second": {"300 K": [-402, -212, -68, null], "600 K": [-493, -297, -124, null], "900 K": [-546, -349, -165, null]}, "third": {"300 K": [-402, -211, -67, null], "600 K": [-491, -296, -122, null], "900 K": [-543, -346, -161, null]}}, "conductivity_over_relaxation_time_1e18_per_ohm_m_s": {"300 K": [0.056, 0.56, 5.3, null], "600 K": [0.054, 0.54, 5.1, null], "900 K": [0.051, 0.51, 4.9, null]}, "conductivity_over_relaxation_time_by_axis_1e18_per_ohm_m_s": {"best conducting": {"300 K": [0.058, 0.58, 5.5, null], "600 K": [0.056, 0.56, 5.4, null], "900 K": [0.054, 0.54, 5.2, null]}, "second": {"300 K": [0.055, 0.55, 5.2, null], "600 K": [0.053, 0.53, 5.1, null], "900 K": [0.051, 0.51, 4.9, null]}, "third": {"300 K": [0.054, 0.54, 5.1, null], "600 K": [0.052, 0.52, 4.9, null], "900 K": [0.049, 0.49, 4.7, null]}}, "fermi_level_above_the_conduction_band_bottom_eV": {"300 K": [-0.06, 0.01, 0.15, null], "600 K": [-0.17, -0.04, 0.13, null], "900 K": [-0.3, -0.12, 0.11, null]}, "conductivity_mass_in_electron_masses": {"300 K": [0.5, 0.51, 0.54, null], "600 K": [0.52, 0.53, 0.55, null], "900 K": [0.55, 0.55, 0.57, null]}, "seebeck_mass_in_electron_masses": {"300 K": [0.49, 0.49, 0.5, null], "600 K": [0.5, 0.5, 0.5, null], "900 K": [0.5, 0.5, 0.5, null]}, "highest_power_factor_over_relaxation_time_1e10_W_per_m_K2_s": {"300 K": 2.9, "600 K": 7.8, "900 K": 13}, "doping_at_that_power_factor_per_cm3": {"300 K": 3e+19, "600 K": 8e+19, "900 K": 1e+20}, "seebeck_coefficient_at_that_power_factor_microvolt_per_K": {"300 K": -131, "600 K": -135, "900 K": -145}, "gap_of_these_bands_eV": 7.3}, "structure": {"cell": {"a": 4.796, "b": 7.635, "c": 8.546, "alpha": 107.99, "beta": 97.06, "gamma": 106.26}, "sites": [["Ba", "2i", 0.1582, 0.4728, 0.7411], ["Ga", "1a", 0, 0, 0], ["H", "1b", 0, 0, 0.5], ["P", "2i", 0.3757, 0.1698, 0.375], ["P", "2i", 0.4491, 0.8165, 0.1383], ["O", "2i", 0.1546, 0.1482, 0.4888], ["O", "2i", 0.2235, 0.1316, 0.8682], ["O", "2i", 0.2552, 0.2031, 0.2158], ["O", "2i", 0.2559, 0.8387, 0.9945], ["O", "2i", 0.3317, 0.671, 0.5304], ["O", "2i", 0.3357, 0.6119, 0.1401], ["O", "2i", 0.4176, 0.9586, 0.3131]], "relaxed_in": "r²SCAN", "starting_structure": "a measured one from the Crystallography Open Database"}, "ground_state": {"method": "r²SCAN", "program": "dft", "energy_above_hull_meV_per_atom": 0, "magnetic_order": "none"}, "notes_on_the_results": {"notes": ["The bands are r²SCAN's, corrected by a fit to HSE06's own levels at 40 k-points. Near the edges the fit misses a point that is left out of it by about 3 meV, on average.", "The bands have a gap of 7.30 eV, against a gap of 6.16 eV in r²SCAN with spin–orbit coupling.", "Within 0.3 eV of their bottom, the conduction bands have minima at Γ (one valley).", "A null Seebeck coefficient at one doping is where the Fermi level would lie over 0.5 eV beyond the gap, which wasn't calculated."]}, "run_times": {"this_property": ["r²SCAN+SOC single point with band energies, 6 runs (22 atoms, 40 k-points): from 30 s (bands at 51 k-points) to 57 s (bands at 58 k-points) on 16 vCPUs, summing to 4.1 min.", "Gaussian-process model of a hybrid's correction to the bands, 3 runs: 1 to 3 s each on 4 vCPUs (Intel Xeon), summing to 6 s.", "HSE06+SOC single point with band energies, 2 runs (22 atoms, 16 k-points, light settings): 1.9 min (bands at 12 k-points) and 2.1 min (bands at 18 k-points) on 16 vCPUs (AMD EPYC).", "BoltzTraP2, band interpolation and Boltzmann transport (22 atoms, 12 bands, 236 irreducible k-points): 7 s on 4 vCPUs (Intel Xeon).", "BoltzTraP2, band interpolation and search for valleys (22 atoms, 12 bands, 236 irreducible k-points): 3 s on 4 vCPUs (Intel Xeon).", "Together these used 2.2 vCPU-hours."]}}